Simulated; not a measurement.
{"fragment": "SiCH3", "formula": "SiCH3", "face": "TiSi(210)", "about": "Part of a network of reactions for the thermal atomic layer deposition of TiSi on itself. The slab was cut from the crystal at rev-vdW-DF2's lattice (a = 6.520, b = 3.632, c = 4.994 Å), and is 8.2 Å thick, with its lowest 56% of atoms held and Si outermost. In rev-vdW-DF2 it had the lowest surface energy of 38 endings of 9 low-index faces that aren't polar, each in its smallest cell, at chemical potentials midway between those of the film's equilibria with its two neighbouring solids. In rev-vdW-DF2's tests of this slab with Cl, CO and an adatom, a finer k-mesh than the energies' moved an energy of adsorption by up to 0.005 eV (0.3%), a wider cell (where the site was the same) by 0.006 eV (0.4%), and more held layers by 0.03 eV (1.6%), where the percentages are of those energies' mean size.", "method": "Plane-wave PAW DFT. rev-vdW-DF2 made the structures and vibrations, from starts that learned potentials proposed, and r²SCAN+rVV10, optB88-vdW and RPBE are single points on those structures. optB88-vdW is close kin to rev-vdW-DF2, so their agreement shows little, and RPBE has no dispersion, so it binds large fragments too weakly. A star marks what is adsorbed. Each fragment is alone in its cell on a clean face, where a film that grows is crowded and rough. Energies are electronic, with no zero-point energy unless they say so. The slab is Ti32Si32, with its lowest 36 atoms held, in a cell of 0.97 nm² by 25 Å, with a dipole correction. Its k-mesh is 2×2 shifted for structures and 3×3 shifted for energies, which are extrapolated from a Gaussian smearing of 0.2 eV. Each energy had a search for lower electronic states. rev-vdW-DF2's also tested for a magnet, and the other methods have spin only where it found one. Free molecules and solids were relaxed in rev-vdW-DF2 too, in cells and meshes of their own, and each method has one cutoff for them and the slab. Atoms count as bonded within 1.22 times the sum of their covalent radii plus 0.1 Å, and hollows of different stacking aren't told apart. Wavenumbers are with the slab held still, so by the reduced mass the stretch of a bond to one of its atoms is too low, by up to about half where that atom is much the lighter.", "search": "The learned potential PET-MAD relaxed 40 starts, which were made by docking it at random sites. It then tried 16 changes to the lowest. Another learned potential relaxed 96 more starts. DFT relaxed 4 of the proposed structures.", "known_errors": ["Against 9 binding energies of H, O and small molecules on Ru, Rh and Ir, derived from measurements, the mean absolute error was 0.33 eV (29% of the mean size) in rev-vdW-DF2, 0.49 (43%) in r²SCAN+rVV10, 0.33 (29%) in optB88-vdW and 0.29 (25%) in RPBE. In rev-vdW-DF2, all of them were too strong. RPBE's error is mostly that of NH₃ and two alkanes, which it binds too weakly or not at all. In rev-vdW-DF2, 7 differences between them of over 0.2 eV (0.61 on average) were 25% off, and 100% had the right sign. So rev-vdW-DF2 missed our pass mark (0.2 eV and 25%, with differences under 50% off and 85% right in sign). Trends between faces are barely tested. No measured case had a halogen, a precursor or a large ligand, or was on Mo or a compound.", "A random 75 early fragments were searched again, about three times as hard and from another seed. In rev-vdW-DF2 that found a state over 0.1 eV lower (3% of a mean formation energy) in 6 of them, by at most 0.8 eV. The larger ones among them had had about 50 to 65 starts on PET-MAD, where later ones have 112."], "formation_energy_eV": {"reaction": "CH4(g) + SiH4(g) → SiCH3* + 2.5 H2(g)", "rev-vdW-DF2": 0.13, "r²SCAN+rVV10": 0.29, "optB88-vdW": 0.25, "RPBE": 0.84, "range": "0.71 eV, 188% of their mean size (0.16 eV without RPBE)", "signs": "agree"}, "in_rev-vdW-DF2": {"bonded": "C to 1 Ti; H to 1 Ti; Si to 2 Si and 2 Ti", "bonds_to_the_slab_Å": {"C1–Ti(s)": [2.6], "H2–Ti(s)": [2.08], "Si5–Ti(s)": [2.44, 2.64], "Si5–Si(s)": [2.5, 2.89]}, "own_bonds_Å": {"C1–H2": 1.14, "C1–H3": 1.1, "C1–H4": 1.1, "C1–Si5": 1.91}, "bader_charge_e": -0.31, "bader_charges_e": {"C1": -0.76, "H2": -0.03, "H3": 0.05, "H4": 0.04, "Si5": 0.39}, "work_function_eV": {"clean": 4.59, "with_it": 4.2}, "d_band_centre_of_the_bonded_atoms_when_clean_eV": 1.05, "largest_move_of_a_slab_atom_Å": 0.1, "wavenumbers_cm-1": "111 137 168 246 257 284 652 725 807 1297 1304 1424 2487 2960 3023", "poses_and_their_eV_above_it_on_the_structures_mesh": [["C to 1 Ti; H to 1 Ti; Si to 2 Si and 2 Ti", 0.0], ["Si to 2 Si and 2 Ti", 0.05], ["Si to 2 Si and 2 Ti", 0.09]], "structure_Å": "C1 0.00 0.00 2.22; H2 -0.90 0.41 1.64; H3 0.20 0.77 2.98; H4 -0.39 -0.91 2.70; Si5 1.64 -0.39 1.32; Ti(s) -0.26 0.39 -0.34; Si(s) 0.36 -2.04 -0.68; Ti(s) 2.70 -0.95 -0.81; Si(s) 1.96 1.72 0.01"}, "run_times": ["a search for a fragment's poses with the learned potential PET-MAD (69 atoms): 246 s on 16 vCPUs (Intel Xeon).", "relaxations with a learned potential, and not DFT (69 atoms): 11 s on one shared H100.", "rev-vdW-DF2 relaxation of a slab, 5 runs (64 to 69 atoms): 52 to 514 s each on 16 vCPUs (AMD EPYC, Intel Xeon).", "rev-vdW-DF2 single point on a slab, with a search for lower electronic states, 4 runs (64 to 69 atoms): 60 to 275 s each on 16 vCPUs (AMD EPYC, Intel Xeon).", "r²SCAN+rVV10 single point on a slab, with a search for lower electronic states, 2 runs (64 to 69 atoms): 228 to 346 s each on 16 vCPUs (Intel Xeon).", "optB88-vdW single point on a slab, with a search for lower electronic states, 2 runs (64 to 69 atoms): 62 to 72 s each on 16 vCPUs (Intel Xeon).", "RPBE single point on a slab, with a search for lower electronic states, 2 runs (64 to 69 atoms): 24 to 32 s each on 16 vCPUs (AMD EPYC, Intel Xeon).", "rev-vdW-DF2 force constants of an adsorbate by finite differences in the DFT code (69 atoms): 324 s on 16 vCPUs (AMD EPYC)."]}